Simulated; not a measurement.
{"formula": "K2AuBr7", "space_group": "I4/mmm", "property": "Mössbauer parameters", "of": {"nucleus": "197Au"}, "method": {"name": "r²SCAN+rVV10", "program": "dft", "known_error": "Those of linear gold(I) were 11 to 38% too small, and those of square-planar gold(III) up to 1.9 mm/s off, most of all where the measured one is near zero."}, "notes": ["Spin–orbit coupling is left out, which can move the gradients at and beside Au. In our tests it moved some heavy elements' by next to nothing, and Bi's in Bi₂Se₃ by over half.", "The remaining notes are on the crystal's structure and ground state.", "In our tests on compounds of Rh, Ir, Pd, Pt or Au with oxygen or a halogen, the gap in r²SCAN+rVV10 was typically 30 to 50% narrower than HSE06's, which may itself be too wide."], "structure": {"cell": {"a": 7.899, "c": 11.1}, "sites": [["K", "4d", 0, 0.5, 0.25], ["Au", "2a", 0, 0, 0], ["Br", "2b", 0, 0, 0.5], ["Br", "4e", 0, 0, 0.2705], ["Br", "8h", 0.2204, 0.2204, 0]], "relaxed_in": "r²SCAN+rVV10", "starting_structure": "a calculated one from the Alexandria database"}, "values": {"sites": {"Au": {"isomer_shift_mm_per_s": null, "quadrupole_splitting_mm_per_s": 0.58, "Vzz_1e21_V_per_m2": 5.47, "asymmetry": 0, "Vzz_axis": "along c"}}}, "ground_state": {"method": "r²SCAN+rVV10", "program": "dft", "energy_above_hull_meV_per_atom": 72, "magnetic_order": "none"}, "notes_on_the_results": {"notes": ["The parameters are for atoms at rest. Velocities are for the γ ray of 77.3 keV. The splitting has the sign of eQVzz, for the ground level's tabulated quadrupole moment Q of +547 mb (Stone, IAEA, INDC(NDS)-0833, 2021).", "At Au the isomer shift comes out as +0.52 mm/s.", "By Löwdin's projections in the DFT code, Au's d orbitals hold 9.37 electrons, and dxy + dx²−y² − (dxz + dyz)/2 − dz² is −0.41, with z along the axis of Vzz. These counts move charge from anions to cations, so they compare only between sites with like neighbours, and to about 0.03 electron. A positive imbalance makes Vzz more positive, but uneven p orbitals, which aren't counted, often outweigh it.", "The isomer shift is against a source in Pt, from the density at the nucleus by a straight line that is fitted to the measured shifts of 12 sites. It misses those by nearly a fifth of their range, so the shift isn't given as a value."]}, "run_times": {"this_property": ["r²SCAN+rVV10 single point with electric field gradients (10 atoms, 5×5×5 k-mesh): 10 s on 4 vCPUs (Intel Xeon).", "r²SCAN+rVV10 single point (10 atoms, 5×5×5 k-mesh): 31 s on 4 vCPUs (Intel Xeon).", "Together these used 2.7 vCPU-minutes."]}}